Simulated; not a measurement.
{"formula": "SnTeSe4", "space_group": "C2/m", "property": "dielectric response", "method": {"name": "r²SCAN perturbation theory for the field, and r²SCAN+rVV10 finite displacements for the vibrations, at 0 K", "program": "dft", "known_error": "In our tests against measurements, in r²SCAN, electronic permittivities of main-group and closed-shell compounds were typically 4% too high (65 crystals), and static ones over 40 were from 6 to 130% too high, the largest worst (8, mostly measured at room temperature)."}, "notes": ["The indices and the reflectance, at normal incidence, hold well below the gap and above the vibrations, and the polarisability is by Clausius and Mossotti's relation. A single permittivity is a mean over directions, and the single index and the reflectance follow from the mean electronic permittivity. The principal indices are listed lowest first, and the birefringence is their spread.", "Tensors have x along a and y in the plane of a and b, and a Born tensor is that of the atom at its site's listed position, with a row for each direction of the field. An element's sites are numbered in the structure's order.", "The listed frequencies are harmonic, at Γ and transverse, with each degenerate set given once. Stability away from Γ wasn't calculated.", "The values leave out spin–orbit coupling."], "caution": "Some of these results are doubtful; see the notes after them.", "values": {"static_permittivity": 51.1, "electronic_permittivity": 14.0, "ionic_permittivity": 37.1, "refractive_index": 3.74, "principal_refractive_indices": [2.987, 4.022, 4.112], "birefringence": 1.125, "reflectance_below_the_gap": 0.334, "electronic_polarisability_Å3_per_formula_unit": 31.6, "static_permittivity_tensor": [[10.3, 0, -6.4], [0, 92.6, 0], [-6.4, 0, 50.2]], "electronic_permittivity_tensor": [[9.13, 0, -1.21], [0, 16.9, 0], [-1.21, 0, 16.0]], "born_charges_e": [{"site": "Sn", "mean": 4.26, "tensor": [[1.58, 0, -1.17], [0, 4.93, 0], [-1.77, 0, 6.26]]}, {"site": "Te", "mean": 5.57, "tensor": [[1.8, 0, -0.39], [0, 8.79, 0], [-0.01, 0, 6.1]]}, {"site": "Se1", "mean": -2.62, "tensor": [[-0.92, 0, 0.55], [0, -4.97, 0], [1.15, 0, -1.99]]}, {"site": "Se2", "mean": -2.29, "tensor": [[-0.78, 0, 0.23], [0, -1.9, 0], [-0.26, 0, -4.19]]}], "infrared_active_frequencies_cm-1": [61, 68, 75, 98, 125, 145, 150, 209, 243], "permittivity_that_each_adds": [0.58, 13.5, 10.1, 8.65, 1.92, 1.64, 0.54, 0.0, 0.13], "other_optical_frequencies_cm-1": [112, 131, 145, 149, 163, 176], "highest_polar_longitudinal_frequency_cm-1": 248}, "structure": {"cell": {"a": 12.688, "b": 3.883, "c": 6.71, "beta": 100.12}, "sites": [["Sn", "2a", 0, 0, 0], ["Te", "2d", 0, 0.5, 0.5], ["Se", "4i", 0.1316, 0, 0.3676], ["Se", "4i", 0.3716, 0, 0.114]], "relaxed_in": "r²SCAN+rVV10", "starting_structure": "a calculated one from the Open Quantum Materials Database"}, "ground_state": {"method": "r²SCAN+rVV10", "program": "dft", "energy_above_hull_meV_per_atom": 15, "magnetic_order": "none"}, "notes_on_the_results": {"notes": ["Light that passes straight through the layers has indices of 4.022 and 4.112, which differ by 0.091. The least direct gap is only 1.04 eV in r²SCAN+rVV10, whose gaps are usually too narrow, so the electronic permittivity and the figures that grow with it may be too large. In our tests r²SCAN's ε∞ was 7% above measurement in GaAs, but 29% in Cu₂O, whose band edge has d states.", "For a field straight across the layers the static permittivity is 9.38. Of the 37.1 that the ions add to the mean permittivity, 13.5 comes from the vibration at 68 cm⁻¹ (kinetic energy 83% Se and 17% Sn), 10.1 from that at 75 cm⁻¹ (76% Te, 13% Sn and 11% Se) and 8.65 from that at 98 cm⁻¹ (64% Se and 35% Sn). The lowest vibration that adds 0.1 or more is at 61 cm⁻¹ (33% Te, 33% Se and 33% Sn), and adds 0.58. The polar vibrations' mean frequency, weighted by what each adds and taken over inverse squares, is 79 cm⁻¹.", "The lowest optical vibration's kinetic energy is 33% Te, 33% Se and 33% Sn, and the highest one's 44% Se, 30% Te and 26% Sn.", "With so narrow a gap the electronic permittivity can be far off.", "The structure's symmetry forbids piezoelectricity.", "The remaining notes are on the crystal's structure and ground state.", "The crystal's relaxation began in space group P-1 with 6 atoms in the primitive cell, and ended within 0.03 Å of the higher symmetry of space group C2/m.", "In r²SCAN+rVV10, a gap as narrow as this crystal's is often half the real one, or less."]}, "run_times": {"this_property": ["r²SCAN+rVV10 finite-difference Γ-point phonons with their ground state (6 atoms, 128 k-points): 47 s on 16 vCPUs (AMD EPYC).", "r²SCAN DFPT permittivity and Born charges with their ground state (6 atoms, 128 k-points, 432-point k-mesh for the density and further k-points of its own for the field's response): 2.5 min on 16 vCPUs (AMD EPYC).", "Together these used 53 vCPU-minutes."]}}